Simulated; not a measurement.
{"formula": "AgFe3(SO4)2(OH)6", "space_group": "R-3m", "property": "magnetic ordering temperature, exchange couplings and magnons", "method": {"name": "r²SCAN+U (U = 2.5 eV on Fe) fit to collinear orders' energies, with a classical Monte Carlo", "program": "The DFT code and UppASD 6.0.2", "known_error": "On oxides and fluorides with a U it was mostly too low, and came within a quarter of the measured ordering temperature for 7 of 9 in our first test but only 1 of 11 in a second, where it gave 0.1 to 2 times the measured one, and it was far too high for a ferromagnetic iodide."}, "notes": ["These values belong to the calculated collinear order, which may well not be the real one, and another order would have others.", "The couplings are from the energies of collinear orders, with the relaxed crystal held. 14 runs were made, in cells of up to 52 atoms. The k-meshes have 24 to 50 points. The order's distortion, which is averaged out of the structure, is left out of these runs too. It lowers the calculated order, so the model can understate that order's stability and its ordering temperature.", "The model leaves out anisotropy, which can hold a collinear order against a small gain.", "The Curie–Weiss temperature is much rougher than an ordering temperature, and can have the wrong sign where couplings compete.", "A coupling's neighbours are the number of such pairs that an atom of its first site has, on average.", "With the same couplings, quantum spins S would have mean-field and Curie–Weiss temperatures (S + 1)/S times as large as these classical ones.", "With a U the couplings and magnons may still be too strong. Classical spins order too low, which can hide that in the temperature.", "The remaining notes are on the crystal's structure and ground state.", "In our tests on oxides, the gap in r²SCAN with a U missed measured ones by 0.5 eV on average, and was about as often too wide as too narrow.", "r²SCAN+U can choose the wrong magnetic order, or give one to a crystal that really has none."], "caution": "Some of these results are doubtful; see the notes after them.", "values": {"neel_temperature_K": null, "mean_field_temperature_K": null, "curie_weiss_temperature_K": -429, "model_keeps_the_order": false, "magnon_bandwidth_meV": null, "mean_spins_with_what_they_induce_μB": {"Fe": 5.0}, "chief_couplings": [{"pair": "Fe–Fe", "distance_Å": 3.69, "neighbours": 4, "spins": "67% opposed", "J_meV": -26.8}, {"pair": "Fe–Fe", "distance_Å": 5.88, "neighbours": 4, "spins": "33% opposed", "J_meV": -0.05}, {"pair": "Fe–Fe", "distance_Å": 6.39, "neighbours": 4, "spins": "33% opposed", "J_meV": -0.4}, {"pair": "Fe–Fe", "distance_Å": 6.94, "neighbours": 4, "spins": "67% opposed", "J_meV": -0.06}, {"pair": "Fe–Fe", "distance_Å": 7.37, "neighbours": 4, "spins": "67% opposed", "J_meV": -0.41}]}, "measured": ["Measured: Curie-Weiss temperature -803 K (jarosite)."], "structure": {"cell": {"a": 7.374, "c": 16.433}, "sites": [["Ag", "3a", 0, 0, 0], ["Fe", "9d", 0.5, 0, 0.5], ["H", "18h", 0.1377, 0.8623, 0.5571], ["S", "6c", 0, 0, 0.3132], ["O", "6c", 0, 0, 0.4025], ["O", "18h", 0.1097, 0.8903, 0.7166], ["O", "18h", 0.1252, 0.8748, 0.1325]], "relaxed_in": "r²SCAN+U (U = 2.5 eV on Fe)", "starting_structure": "a measured one from the Crystallography Open Database"}, "ground_state": {"method": "r²SCAN+U", "program": "dft", "energy_above_hull_meV_per_atom": 0, "magnetic_order": "antiferromagnetic"}, "notes_on_the_results": {"notes": ["They are fitted to E = −Σ J e·e over pairs of unit vectors, so a positive J favours parallel spins. There are 7 couplings, out to 7.4 Å, which take in those of longer bonds. Of the couplings, 2 are too small to tell from none, and taken as none. The fit misses the energies by 0.06 meV per spin, where those energies span 73 meV per spin.", "All of one atom's couplings add up to: Fe +35.7 meV. In such a sum each counts as positive where it favours this order. In the model, parallel spins lie 73 meV per spin above this order, with the structure held.", "Cooled in UppASD, the model ends in a spiral or canted state, 8.5 meV per spin below this order. That gain is 32.3% of the cooled state's energy. In that state the Fe–Fe pairs at 3.69 Å that are parallel in this order have a mean cosine of −0.50, and the Fe–Fe pairs at 3.69 Å that are opposed in this order have a mean cosine of −0.50.", "In a classical Monte Carlo (UppASD) it is disordered even at a twenty-fifth of the 205 K of mean field, so no ordering temperature or magnons are given.", "The remaining notes are on the crystal's structure and ground state.", "A non-collinear magnetic order, of which none was calculated, is likely to be lower.", "In its magnetic order, a distortion shifts atoms by up to 0.06 Å, which is averaged out in the structure that is given."]}, "run_times": {"this_property": ["r²SCAN+U single point, 13 runs (spin-polarised): from 9 s (26 atoms, 50 k-points) to 34 s (52 atoms, 24 k-points) on 16 vCPUs (AMD EPYC), summing to 4.0 min.", "r²SCAN+U single point (26 atoms, 50 k-points, spin-polarised): 21 s on 4 vCPUs (AMD EPYC).", "UppASD, classical Heisenberg Monte Carlo temperature scan with the model's ground state (6 spins and 60 couplings per cell, supercells of some thousands of spins): 38 s on 16 vCPUs (AMD EPYC).", "Together these used 75 vCPU-minutes."]}}